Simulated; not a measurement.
{"material": "amorphous SiO₂/largely crystalline HfO₂ with an oxide layer of 75% Li and 25% Al", "family": "dipole layers between amorphous silica and largely crystalline hafnia", "design": {"dopant": "Al", "codopant": "Li", "share": 75}, "added_cations_1e14_per_cm2": {"Al": 1.81, "Li": 5.44}, "method": "Learned potentials made this structure. NEP89 quenched the two films, and PET-MAD relaxed them, and then, with every mass set to 25 u, melted the middle of the stack at 5000 K, held it at 3200 K for 4.5 ps, cooled it to 1400 K in 9 ps and then to 100 K, and relaxed it. r²SCAN at 500 eV (PAW, Γ point, dipole correction) then relaxed it for up to 12 steps, towards 0.12 eV/Å. Atoms tagged 0 stayed where the potentials put them, and those tagged 2 moved as one body. The undoped stacks' and crystalline oxides' values were calculated beforehand in the DFT code, with the same PAW files. A threshold shift is the vacuum step of a blank, which is the same stack with a layer of HfO₂, less this stack's.", "check_against_measurements": "This method missed its check: for six elements, differences between mean shifts were 0.32 V off, where 0.25 was allowed and predicting no change gives 0.44. That supports a large change's direction, and not its size. The other quantities are unchecked. Measured with Al alone, in other stacks: +40 mV for each 10¹⁴/cm² (Suarez-Segovia et al., IEEE Electron Device Letters), and +0.12 V for 0.56 nm of its oxide (Zheng et al., IEEE Transactions on Electron Devices, 2022). No measured shift was compared for Li.", "limits": "There is no silicon channel, gate metal or fixed charge, and the layer was put at the interface by hand. The potentials have no explicit long-range electrostatics. PET-MAD's energies favour large dipoles more than r²SCAN's do, so it probably exaggerates differences between layers. The slab's free faces can set its gap. The melt's height is fixed by an assumed volume for each oxide, which the added thickness mostly repeats.", "note": "This is one small glass. Its step scatters from glass to glass by 0.6 to 1.2 V, depending on the layer, so only the mean of many is a prediction. A state's shares are as the DFT code divides it among the atoms, and another division would give other shares.", "zero_of_the_shifts": "The blank only adds HfO₂ to HfO₂, which should shift nothing, yet its vacuum step lies 0.26 ± 0.05 V from that of the stack with no layer, for an unknown cause. So the zero of these shifts is unsure by about that much, and those from the blank were mostly more negative than the measured ones.", "threshold_shift_of_all_cells_V": {"mean": -0.633, "standard_error": 0.081, "cells": 126, "mean_from_the_stack_with_no_layer": -0.372}, "r2SCAN": {"vacuum_step_hafnia_less_silica_eV": 0.113, "slab_gap_eV": 3.783, "highest_filled_state_shares": {"Si": 0.0, "O": 0.95, "Hf": 0.05, "Li": 0.0, "Al": 0.0}, "lowest_empty_state_shares": {"Si": 0.22, "O": 0.64, "Hf": 0.02, "Li": 0.12, "Al": 0.0}, "threshold_shift_V": -1.718, "largest_force_left_eV_per_angstrom": 0.069, "dopants": {"Al": {"effective_coordination_number": 3.96, "oxygen_bond_angstrom": 1.768, "share_of_its_oxygens_on_Si": 0.25, "share_of_its_oxygens_on_Hf": 0.75}, "Li": {"effective_coordination_number": 3.11, "oxygen_bond_angstrom": 1.989, "share_of_its_oxygens_on_Si": 0.63, "share_of_its_oxygens_on_Hf": 0.53}}, "Si_O_Si_bridges": 42, "oxygens_on_one_Si": 12, "O_O_bonds": 0}, "structure_from_the_learned_potentials": {"cell_angstrom": [10.5, 10.5, 28.0], "elements": "Si Si O O Si O O Si O Si Si Si O O O O Si Si O O O O Si O O O O O Si O Si O O O O O Si O Si O Si O O O O O O O O O Si O Si Si Si Si O Si O O O O O Si Si O O O O O O Si O Hf O Hf O O O O O O O O O Hf O Hf Hf O O O O O O Hf Hf O Hf Hf O O O O O O Hf Hf O Hf Hf Hf O O Hf O Hf O O Hf O Hf O O Hf Hf O Hf O O O O O O Hf O O O O Hf O Hf O O Li Li Al Li O Li O Li Li O O O Al O", "tags": "01100001000110100010110101011010010101101011100000010111000111101101010122212111112121121221121211112112222111212221222222221211222111221122111111111111111111", "positions_angstrom": [[4.136, 7.156, 6.437], [7.848, 8.661, 12.647], [5.576, 5.78, 11.446], [8.192, 3.64, 8.755], [0.783, 10.255, 6.089], [3.46, 0.611, 9.121], [5.888, 6.121, 8.656], [1.386, 9.603, 12.596], [10.328, 5.417, 8.034], [1.398, 2.364, 6.583], [1.23, 7.497, 6.008], [6.417, 4.599, 12.091], [6.306, 8.477, 13.151], [1.045, 3.868, 6.159], [1.096, 0.883, 10.232], [9.166, 0.664, 8.954], [3.33, 0.616, 7.514], [4.938, 7.411, 9.052], [3.466, 6.626, 12.843], [4.761, 0.127, 6.974], [7.437, 1.859, 10.593], [6.783, 5.068, 13.566], [5.347, 4.935, 7.634], [2.709, 9.993, 11.611], [4.253, 4.158, 8.543], [0.855, 0.359, 13.443], [7.31, 9.97, 7.19], [0.623, 6.578, 10.403], [9.979, 7.773, 10.847], [4.71, 5.647, 6.318], [8.332, 3.169, 10.278], [0.608, 2.029, 7.964], [0.932, 1.259, 5.454], [0.277, 8.963, 11.573], [3.703, 7.352, 7.996], [3.08, 5.118, 10.715], [5.804, 9.42, 7.258], [3.351, 1.99, 11.329], [4.058, 1.351, 15.201], [8.168, 1.87, 6.809], [10.439, 1.587, 9.373], [9.794, 10.191, 6.685], [9.07, 5.593, 14.765], [4.445, 2.253, 13.875], [1.891, 8.508, 13.65], [0.265, 6.257, 5.565], [1.03, 7.616, 7.638], [5.348, 8.243, 6.19], [2.071, 10.156, 7.107], [5.714, 8.797, 8.762], [7.937, 3.423, 7.182], [9.907, 2.766, 10.368], [8.584, 0.428, 7.432], [2.663, 0.729, 10.533], [3.986, 6.183, 11.403], [2.634, 7.14, 14.132], [6.418, 3.913, 7.005], [10.377, 4.962, 6.472], [2.784, 7.264, 5.58], [4.264, 7.587, 10.523], [2.513, 1.752, 15.468], [7.877, 4.339, 11.337], [7.659, 1.528, 13.197], [0.256, 6.779, 8.803], [4.66, 2.01, 12.32], [1.517, 6.128, 14.664], [2.973, 2.084, 6.884], [9.548, 7.863, 9.266], [0.846, 8.879, 5.238], [0.698, 2.105, 17.196], [8.918, 4.305, 6.227], [7.179, 0.862, 11.839], [3.667, 0.244, 22.698], [10.287, 7.241, 21.234], [6.153, 1.992, 20.934], [7.229, 5.33, 15.508], [6.151, 5.491, 20.942], [7.04, 7.431, 15.677], [5.417, 0.084, 19.15], [4.74, 7.255, 19.05], [3.837, 7.509, 15.159], [5.334, 5.025, 16.757], [0.902, 8.99, 20.942], [7.665, 1.887, 17.834], [0.9, 5.492, 20.948], [8.682, 8.727, 15.838], [7.06, 3.2, 15.487], [2.374, 1.992, 22.326], [3.859, 9.225, 18.559], [8.916, 3.74, 22.703], [8.877, 1.997, 20.739], [5.293, 9.218, 17.037], [4.332, 10.34, 14.709], [3.63, 1.999, 20.742], [5.521, 0.668, 11.921], [10.287, 3.742, 21.231], [0.164, 8.974, 18.218], [2.415, 3.816, 18.621], [9.354, 3.088, 17.376], [6.082, 3.199, 17.382], [6.152, 8.991, 20.939], [8.842, 8.944, 13.871], [7.9, 4.598, 17.465], [3.628, 8.99, 20.746], [3.665, 3.741, 22.701], [8.874, 5.491, 20.746], [2.373, 5.49, 22.331], [6.813, 10.478, 17.749], [10.474, 7.113, 19.121], [5.378, 8.681, 15.09], [2.373, 8.99, 22.33], [0.63, 0.981, 15.367], [8.916, 0.244, 22.693], [8.914, 7.242, 22.704], [7.622, 8.99, 22.327], [10.069, 7.46, 16.5], [10.29, 0.242, 21.226], [6.475, 3.74, 22.752], [3.624, 5.491, 20.744], [7.624, 1.992, 22.323], [3.664, 7.241, 22.699], [5.04, 0.242, 21.228], [6.477, 0.244, 22.752], [1.224, 3.74, 22.758], [0.933, 5.376, 18.577], [7.622, 5.49, 22.329], [3.015, 0.572, 18.374], [1.756, 1.846, 18.932], [1.227, 0.243, 22.752], [1.224, 7.244, 22.762], [6.474, 7.242, 22.755], [8.329, 9.236, 17.834], [5.2, 3.81, 19.072], [0.244, 0.287, 19.131], [5.036, 3.741, 21.227], [8.876, 8.988, 20.744], [10.247, 3.694, 19.105], [7.303, 0.043, 15.66], [0.902, 1.993, 20.939], [5.037, 7.239, 21.228], [2.048, 8.722, 17.968], [4.112, 5.469, 18.421], [2.459, 6.119, 17.621], [9.426, 2.068, 15.421], [4.835, 9.174, 11.798], [1.952, 3.52, 16.542], [7.753, 1.664, 14.912], [4.086, 3.634, 10.238], [0.196, 4.708, 16.776], [2.788, 5.092, 8.943], [7.798, 9.892, 11.563], [8.721, 5.625, 12.913], [7.811, 5.521, 19.215], [10.416, 9.941, 16.296], [4.968, 1.779, 16.494], [8.666, 7.422, 11.801], [0.05, 6.035, 15.59], [5.48, 3.302, 11.8]]}, "structure_after_r2SCAN": {"cell_angstrom": [10.5, 10.5, 28.0], "elements": "Si Si O O Si O O Si O Si Si Si O O O O Si Si O O O O Si O O O O O Si O Si O O O O O Si O Si O Si O O O O O O O O O Si O Si Si Si Si O Si O O O O O Si Si O O O O O O Si O Hf O Hf O O O O O O O O O Hf O Hf Hf O O O O O O Hf Hf O Hf Hf O O O O O O Hf Hf O Hf Hf Hf O O Hf O Hf O O Hf O Hf O O Hf Hf O Hf O O O O O O Hf O O O O Hf O Hf O O Li Li Al Li O Li O Li Li O O O Al O", "tags": "01100001000110100010110101011010010101101011100000010111000111101101010122212111112121121221121211112112222111212221222222221211222111221122111111111111111111", "positions_angstrom": [[4.136, 7.156, 6.437], [8.029, 8.486, 12.668], [5.739, 5.666, 11.448], [8.192, 3.64, 8.755], [0.783, 10.255, 6.089], [3.46, 0.611, 9.121], [5.888, 6.121, 8.656], [1.552, 9.423, 12.61], [10.328, 5.417, 8.034], [1.398, 2.364, 6.583], [1.23, 7.497, 6.008], [6.533, 4.474, 12.136], [6.5, 8.254, 13.152], [1.045, 3.868, 6.159], [1.143, 0.832, 10.243], [9.166, 0.664, 8.954], [3.33, 0.616, 7.514], [4.938, 7.411, 9.052], [3.729, 6.51, 12.906], [4.761, 0.127, 6.974], [7.558, 1.75, 10.621], [6.928, 4.882, 13.615], [5.347, 4.935, 7.634], [2.805, 9.848, 11.558], [4.253, 4.158, 8.543], [1.061, 0.185, 13.45], [7.31, 9.97, 7.19], [0.717, 6.491, 10.354], [10.092, 7.655, 10.891], [4.71, 5.647, 6.318], [8.392, 3.094, 10.263], [0.608, 2.029, 7.964], [0.932, 1.259, 5.454], [0.411, 8.821, 11.608], [3.703, 7.352, 7.996], [3.211, 4.992, 10.824], [5.804, 9.42, 7.258], [3.465, 1.844, 11.392], [4.375, 1.005, 15.205], [8.168, 1.87, 6.809], [10.485, 1.536, 9.376], [9.794, 10.191, 6.685], [9.339, 5.208, 14.774], [4.662, 1.995, 13.911], [2.085, 8.313, 13.636], [0.265, 6.257, 5.565], [1.03, 7.616, 7.638], [5.348, 8.243, 6.19], [2.071, 10.156, 7.107], [5.714, 8.797, 8.762], [7.937, 3.423, 7.182], [9.977, 2.746, 10.332], [8.584, 0.428, 7.432], [2.712, 0.642, 10.564], [4.154, 6.07, 11.441], [2.828, 6.956, 14.174], [6.418, 3.913, 7.005], [10.377, 4.962, 6.472], [2.784, 7.264, 5.58], [4.347, 7.486, 10.554], [2.832, 1.334, 15.526], [7.977, 4.228, 11.358], [7.869, 1.287, 13.209], [0.256, 6.779, 8.803], [4.813, 1.849, 12.34], [1.729, 5.9, 14.639], [2.973, 2.084, 6.884], [9.591, 7.84, 9.334], [0.846, 8.879, 5.238], [1.029, 1.688, 17.239], [8.918, 4.305, 6.227], [7.346, 0.693, 11.84], [4.103, -0.228, 22.722], [10.723, 6.769, 21.259], [6.589, 1.52, 20.959], [7.505, 4.987, 15.555], [6.586, 5.019, 20.966], [7.325, 7.101, 15.647], [5.791, -0.382, 19.184], [5.149, 6.816, 19.071], [4.0, 7.298, 15.24], [5.684, 4.66, 16.8], [1.337, 8.518, 20.966], [7.999, 1.52, 17.836], [1.335, 5.02, 20.972], [8.978, 8.381, 15.843], [7.331, 2.874, 15.455], [2.81, 1.52, 22.351], [4.22, 8.77, 18.591], [9.351, 3.268, 22.727], [9.312, 1.525, 20.763], [5.614, 8.858, 17.036], [4.687, 10.027, 14.641], [4.065, 1.527, 20.767], [5.682, 0.525, 11.893], [10.722, 3.269, 21.256], [0.527, 8.516, 18.216], [2.786, 3.352, 18.624], [9.708, 2.704, 17.417], [6.432, 2.815, 17.38], [6.587, 8.518, 20.963], [9.056, 8.722, 13.871], [8.247, 4.206, 17.466], [4.063, 8.517, 20.77], [4.101, 3.269, 22.725], [9.309, 5.018, 20.77], [2.809, 5.018, 22.355], [7.139, 10.115, 17.75], [10.883, 6.662, 19.129], [5.637, 8.331, 15.113], [2.808, 8.518, 22.354], [0.922, 0.626, 15.429], [9.351, -0.228, 22.717], [9.35, 6.769, 22.729], [8.058, 8.518, 22.351], [10.326, 7.072, 16.512], [10.726, -0.23, 21.25], [6.91, 3.268, 22.776], [4.06, 5.018, 20.769], [8.06, 1.52, 22.347], [4.1, 6.768, 22.724], [5.475, -0.23, 21.252], [6.912, -0.229, 22.777], [1.66, 3.268, 22.783], [1.317, 4.927, 18.606], [8.057, 5.018, 22.354], [3.393, 0.118, 18.38], [2.14, 1.382, 18.956], [1.662, -0.23, 22.777], [1.66, 6.771, 22.786], [6.91, 6.77, 22.779], [8.639, 8.869, 17.824], [5.602, 3.371, 19.095], [0.658, -0.187, 19.145], [5.472, 3.269, 21.251], [9.312, 8.515, 20.768], [10.623, 3.257, 19.128], [7.624, -0.287, 15.67], [1.338, 1.521, 20.963], [5.472, 6.767, 21.253], [2.408, 8.282, 17.968], [4.489, 5.037, 18.493], [2.847, 5.688, 17.687], [9.718, 1.708, 15.465], [4.969, 9.049, 11.958], [2.317, 3.073, 16.601], [8.048, 1.337, 14.928], [4.224, 3.54, 10.259], [0.551, 4.318, 16.784], [2.768, 4.99, 9.104], [7.959, 9.713, 11.563], [8.897, 5.377, 12.959], [8.157, 5.043, 19.284], [10.756, 9.535, 16.288], [5.313, 1.397, 16.483], [8.816, 7.227, 11.83], [0.313, 5.645, 15.614], [5.578, 3.184, 11.834]]}, "run_times": ["melt and quench of 2 cells with the learned potential PET-MAD, 64 runs (158 atoms): 1,994 to 8,509 s each on 4 vCPUs (AMD EPYC, Intel Xeon).", "r²SCAN relaxation, 126 runs (158 atoms): 89 to 1,089 s each on 16 vCPUs (AMD EPYC, Intel Xeon).", "HSE06 single point, 4 runs (158 atoms): 384 to 628 s each on 16 vCPUs (AMD EPYC, Intel Xeon)."]}